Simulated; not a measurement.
{"formula": "LaMg9Rh2", "space_group": "I4_1/amd", "property": "plasma frequency and Fermi velocity", "method": {"name": "r²SCAN", "program": "The DFT code and BoltzTraP2 26.3.1", "known_error": "In our tests on 28 metals, its plasma frequencies missed the measured ones by 13% in the median and were mostly too high, most of all in the magnets Fe and FeSn, at 1.7 and 2.6 times the measured."}, "notes": ["BoltzTraP2 interpolated the bands from 780 irreducible k-points. The sums over the Fermi surface are at 300 K, without spin–orbit coupling. The plasma frequency is Drude's, unscreened. All electrons are taken to have one mean free path λ, which isn't calculated. Correlations that make electrons heavier are left out."], "structure": {"origin_choice": 2, "cell": {"a": 11.544, "c": 7.602}, "sites": [["La", "4a", 0, 0.75, 0.125], ["Mg", "4b", 0, 0.25, 0.375], ["Mg", "32i", 0.1225, 0.0524, 0.196], ["Rh", "8d", 0, 0, 0.5]], "relaxed_in": "r²SCAN", "starting_structure": "a calculated one from the Alexandria database"}, "values": {"plasma_frequency_eV": 2.72, "rms_fermi_velocity_1e5_m_per_s": 3.54, "resistivity_times_mean_free_path_1e-16_ohm_m2": 25.2, "lowest_plasma_frequency_eV": 2.7, "highest_plasma_frequency_eV": 2.77, "resistivity_times_mean_free_path_along_best_axis_1e-16_ohm_m2": 24.9, "resistivity_times_mean_free_path_along_worst_axis_1e-16_ohm_m2": 25.4}, "ground_state": {"method": "r²SCAN", "program": "dft", "energy_above_hull_meV_per_atom": 45, "magnetic_order": "none"}, "notes_on_the_results": {"notes": ["The plasma frequency is 2.70 eV in the ab plane and 2.77 along c, with a root mean square of 2.72. On their own k-mesh, these sums have 0.48 states per eV and atom at the Fermi level.", "The resistivity times λ is 25.4 × 10⁻¹⁶ Ω m² in the ab plane and 24.9 along c, with a harmonic mean of 25.2."]}, "run_times": {"this_property": ["r²SCAN single point with band energies, 9 runs (24 atoms, 96 k-points): from 15 s (bands at 26 k-points) to 95 s (bands at 320 k-points) on 16 vCPUs, summing to 8.8 min.", "BoltzTraP2, band interpolation and Boltzmann transport, 5 runs (24 atoms): from 2 s (9 bands, 26 irreducible k-points) to 7 s (10 bands, 780 irreducible k-points) on 4 vCPUs, summing to 19 s.", "Together these used 2.4 vCPU-hours."]}}